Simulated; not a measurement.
{"material": "Pm-3n Cr₃Si(111) on P4/nmm CuMnAs(110)", "family": "joints between two conductors", "design": {"substrate": "CuMnAs", "film": "Cr3Si", "fit": 1}, "method": "Our DFT code. r²SCAN+rVV10 with PAW at 480 eV and a dipole correction, on two stoichiometric slabs that meet at one interface, in vacuum. Each slab is about 12 Å thick. The learned potential PET-MAD, with D3, thins the strained film, relaxes each slab's far face, and searches the placings of a few stored endings. It moves a magnetic metal, and some other magnets, only as a whole, and those thin as a usual metal does. For up to three pairs of endings, DFT then relaxes up to 6 Å on each side of the interface, with the rest of the film rigid, and the same atoms of each slab alone. The values are those of the pair with the highest work of separation less the cost of its two cuts, which is the potential's less what the bare slabs gain in DFT. The crystals were relaxed once beforehand in VASP's r²SCAN+rVV10, and PET-MAD ranked their faces.", "check_against_measurements": {"summary": "The works were compared with published values for 30 pairs. The 6 pairs of solid elements, whose values rest on estimated surface energies, were 0.27 J/m² off (root mean square), but the 24 of a metal on a carbide, nitride or boride, mostly measured as liquid drops and then raised by 28% (the median by which the solid metals' calculated surface energies exceed their liquids' measured surface tensions), were 1.3 J/m² too high on average, and their differences hardly beat predicting none (1.15 against 1.26 J/m²). The work functions of 41 faces, nearly all of elements, were 0.31 eV off, and 0.11 eV too low on average. Works between other compounds, and the distance, are unchecked. About a fifth of the library was added after this comparison: most of its magnets, ordered alloys and semimetals, every crystal of over 24 atoms, and those with Pr, Nd or a noble gas.", "properties": {"work of separation": {"bar": "missed, with an error in a change of 1.18 J/m², against a bar of 0.45 and 1.44 for predicting no change", "least_change_taken_as_resolved": "1.45 J/m²"}, "contact potential": {"bar": "missed, with an error in a change of 0.41 eV, against a bar of 0.30 and 0.82 for predicting no change", "least_change_taken_as_resolved": "0.45 eV"}}}, "no_result": "The electrons did not reach self-consistency.", "run_times": ["structure search with the learned potential PET-MAD and D3 (132 atoms): 508 s on 16 vCPUs (AMD EPYC).", "r²SCAN+rVV10 relaxation of a slab in our DFT code, 8 runs (60 to 132 atoms): 88 to 4,205 s each on 16 vCPUs (AMD EPYC, Intel Xeon).", "a step, with no result: 15,090 s on 60 vCPUs (AMD EPYC).", "r²SCAN+rVV10 single point of a slab in our DFT code, 4 runs (60 to 72 atoms): 92 to 180 s each on 16 vCPUs (AMD EPYC).", "r²SCAN+rVV10 relaxation of a slab in our DFT code, with no result, 2 runs: 25,699 to 34,277 s each on 16 vCPUs (AMD EPYC)."]}